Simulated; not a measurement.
{"formula": "RbMnP3O9", "space_group": "Pnma", "property": "effective masses", "method": {"name": "r²SCAN+U without spin–orbit coupling or phonons, as the bare bands' conductivity masses, averaged over each edge's carriers at 300 K", "program": "The DFT code and BoltzTraP2 26.3.1"}, "notes": ["A carrier's mass is the harmonic mean over directions.", "The distance to the next band is the least at one k-point, among the states within 0.1 eV of the edge.", "The moments are held in their order, which a real crystal may have lost at 300 K. Another order, even of nearly the same energy, can halve or double a heavy mass.", "Values are capped at 50 mₑ. A heavier mass is only rough, and the interpolation's noise can make it far too light.", "These masses can depend strongly on the U, and with the same U two codes differed by a quarter in one of our tests. Real carriers in such a crystal may hop as small polarons, which are left out.", "Coordinates of k are in the reciprocal axes of the conventional cell.", "The remaining notes are on the crystal's structure and ground state.", "In our tests on oxides of divalent Mn or Ni, the gap in r²SCAN with a U was mostly too narrow, by up to 1.8 eV.", "r²SCAN+U can choose the wrong magnetic order, or give one to a crystal that really has none."], "caution": "Some of these results are doubtful; see the notes after them.", "structure": {"cell": {"a": 9.477, "b": 7.371, "c": 12.204}, "sites": [["Rb", "4c", 0.0973, 0.25, 0.085], ["Mn", "4c", 0.4856, 0.25, 0.7161], ["P", "4c", 0.202, 0.25, 0.5446], ["P", "8d", 0.2464, 0.0472, 0.3488], ["O", "4c", 0.0974, 0.25, 0.6337], ["O", "4c", 0.2913, 0.25, 0.312], ["O", "4c", 0.3568, 0.25, 0.5672], ["O", "8d", 0.1199, 0.0531, 0.8698], ["O", "8d", 0.1427, 0.5224, 0.2682], ["O", "8d", 0.1673, 0.0817, 0.4636]], "relaxed_in": "r²SCAN+U (U = 1.7 eV on Mn)", "starting_structure": "a calculated one from the Materials Cloud three-dimensional crystals database, as copied in the data set Massive Atomic Diversity"}, "values": {"electron_mass_mₑ": 0.54, "electron_masses_by_direction_mₑ": {"along b": 0.53, "along c": 0.54, "along a": 0.57}, "electron_density_of_states_mass_mₑ": 0.54, "effective_density_of_conduction_states_at_300_K_per_cm3": 9.9e+18, "conduction_bottom_at": "Γ", "distance_to_the_next_conduction_band_of_its_spin_eV": 0.85, "hole_mass_mₑ": "over 50", "hole_masses_by_direction_mₑ": {"along c": "over 50", "along b": "over 50", "along a": "over 50"}, "hole_density_of_states_mass_mₑ": 20, "effective_density_of_valence_states_at_300_K_per_cm3": 2.3e+21, "valence_top_at": "zone-boundary point k = (0, 0, 0.5)", "distance_to_the_next_valence_band_of_its_spin_eV": 0.0}, "ground_state": {"method": "r²SCAN+U", "program": "dft", "energy_above_hull_meV_per_atom": 0, "magnetic_order": "antiferromagnetic", "kind_of_order_is_decided_in_this_method": false}, "notes_on_the_results": {"notes": ["Holes, whose edge lies at the zone-boundary point k = (0, 0, 0.5): 67 mₑ along c, 72 along b and 500 along a, with a harmonic mean of 97. Their density-of-states mass, with all bands and valleys, is 20.1 mₑ. At the edge's own wavevector, the next band of its spin lies 0.05 eV lower. Among the states within 0.1 eV of the edge, that vertical distance falls to zero.", "The remaining notes are on the crystal's structure and ground state.", "The magnetic order is undecided, since the lowest states are too close to rank with confidence.", "The gap depends on the order: in r²SCAN+U and on the same k-points, another state, with a net moment of 2.5 μB per formula unit, has a gap that is 0.08 eV narrower."], "on_the_method": {"known_error": "We have no test on magnets or on bands as narrow as its holes', whose masses depend strongly on the functional and the U, and whose real carriers often hop as small polarons."}}, "run_times": {"this_property": ["r²SCAN+U single point with band energies, 6 runs (56 atoms, 54 k-points, spin-polarised): from 51 s (bands at 20 k-points) to 4.8 min (bands at 320 k-points) on 16 vCPUs (AMD EPYC), summing to 19 min.", "BoltzTraP2, band interpolation and Boltzmann transport (56 atoms, 12 bands, 324 irreducible k-points): 9 s on 4 vCPUs (Intel Xeon).", "Together these used 5.0 vCPU-hours."]}}